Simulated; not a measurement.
{"formula": "ZrTiRh", "space_group": "Imma", "property": "relaxed structure and formation energy", "method": {"name": "r²SCAN", "program": "dft", "known_error": "On alloys and other crystals with few anions or none in our tests, it missed measured formation enthalpies by 0.05 eV per atom and volumes by 1.5% on average. Its competing phases and elements may have used one too. Put on one zero, their energies agreed within 0.13 meV per atom in nine of ten, but about one magnetic run in fifty ended in another state."}, "notes": ["A learned potential took the relaxation's first steps, and DFT finished it. No distortion of lower symmetry was looked for, except any that an order of spins or orbitals brings, so the crystal may be unstable against one.", "The hull is built from a list of measured and predicted phases of these elements, in the same method. Most of those were relaxed by a learned potential and then loosely by DFT, which in a few left the potential's cell as it was.", "In our tests the cohesive energies of 22 transition metals missed by 0.4 eV per atom on average, and a compound carries its elements' errors in proportion.", "The states at the Fermi level are averaged over about 0.1 eV.", "The formation energy is relative to ω-Zr (lower in r²SCAN than its usual form), ω-Ti (lower in r²SCAN than its usual form) and fcc Rh."], "values": {"formation_energy_eV_per_atom": -0.668, "energy_above_hull_meV_per_atom": 0, "cohesive_energy_eV_per_atom": 5.94, "band_gap_eV": 0.0, "states_at_fermi_level_per_eV_per_atom": 0.75, "unenhanced_sommerfeld_coefficient_mJ_per_K2_per_mol_of_atoms": 1.77, "density_g_per_cm3": 7.68, "volume_Å3_per_atom": 17.45, "magnetic_order": "none", "dimensions_of_bonding": 3, "is_polar": false, "nearest_neighbours_Å": {"Ti–Rh": 2.61, "Zr–Rh": 2.92}, "neighbours": {"Zr": "6 Rh (2 at 2.92 and 4 at 3.18 Å), 6 Ti (2 at 3.01 and 4 at 3.17 Å) and 4 Zr (2 at 3.18 and 2 at 3.32 Å)", "Ti": "4 Rh at 2.61 Å, 2 Ti at 2.72 Å and 6 Zr (2 at 3.01 and 4 at 3.17 Å) [icosahedron]", "Rh": "4 Ti at 2.61 Å, 2 Rh at 2.74 Å and 6 Zr (2 at 2.92 and 4 at 3.18 Å) [icosahedron]"}, "lowest_mixture_of_other_formulas": [{"formula": "ZrRh", "space_group": "Pnma", "share_of_atoms": 0.4, "formation_energy_eV_per_atom": -0.871, "structure_is_from": "the Materials Project"}, {"formula": "Zr2Ti3Rh", "space_group": "R-3m", "share_of_atoms": 0.4, "formation_energy_eV_per_atom": -0.369, "structure_is_by_analogy": true}, {"formula": "Ti2Rh", "space_group": "I4/mmm", "share_of_atoms": 0.2, "formation_energy_eV_per_atom": -0.667, "structure_is_from": "the Materials Project"}], "energy_above_that_mixture_meV_per_atom": -38}, "structure": {"cell": {"a": 5.438, "b": 5.485, "c": 7.019}, "sites": [["Zr", "4e", 0, 0.25, 0.6328], ["Ti", "4c", 0.25, 0.25, 0.25], ["Rh", "4a", 0, 0, 0]], "relaxed_in": "r²SCAN", "before_relaxation": {"source": "a calculated one from the Alexandria database", "space_group": "Imma", "cell": {"a": 5.422, "b": 5.505, "c": 7.093}, "sites": [["Zr", "4e", 0, 0.25, 0.6316], ["Ti", "4c", 0.25, 0.25, 0.25], ["Rh", "4a", 0, 0, 0]]}}, "notes_on_the_results": {"notes": ["Learned potentials relaxed some other structures of this formula and put them higher, and DFT didn't calculate them. The nearest is in space group Amm2, and is estimated to lie about 95 meV per atom higher.", "The relaxed crystal is itself among the listed phases, one from Alexandria.", "No lower state came from starting with parallel or opposed spins."]}, "run_times": {"relaxation_and_ground_state": ["The learned potential PET-MAD, first guess at the structure, which DFT may not use (6 atoms): 11 s on 4 vCPUs (AMD EPYC).", "r²SCAN single point, 10 runs: from 10 s (6 atoms, 300 k-points, light settings) to 26 s (12 atoms, 150 k-points, spin-polarised, light settings) on 4 vCPUs (AMD EPYC), summing to 2.6 min.", "r²SCAN single point, 2 runs (12 atoms, 192 k-points, spin-polarised, light settings): 14 to 22 s each on 16 vCPUs (AMD EPYC).", "r²SCAN relaxation (6 atoms, 7×7×7 k-mesh, 5 steps): 21 s on 4 vCPUs (AMD EPYC).", "r²SCAN single point with band energies (6 atoms, 432 k-points, bands at 326 k-points): 12 s on 16 vCPUs (AMD EPYC).", "Together these used 25 vCPU-minutes."]}}